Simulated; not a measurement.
{"formula": "La2ZnPtO6", "space_group": "P2_1/c", "property": "doping limits", "method": {"name": "r²SCAN supercells of the charged native defects, at one k-point, corrected for their size, and set against HSE06's band edges", "program": "VASP 6.6.1, with our DFT code for the band edges and the permittivity, and pydefect 0.10.1 for the correction", "known_error": "Where two crystals' limits differed by 0.75 eV or more, the one with the lower value had reached the higher measured carrier density in 26 of 26 p-type pairs, mostly against three oxides, and 36 of 47 n-type ones, and in wide gaps the limits can be too hopeful by 0.7 eV or more."}, "notes": ["The limits are from vacancies of La, Zn, Pt and O; interstitial La, Zn, Pt and O; the antisites O on La, O on Zn, O on Pt, La on O, La on Zn, Zn on O, Pt on O, Pt on La, Pt on Zn, La on Pt, Zn on La and Zn on Pt. Net charges are in brackets, with any spin. With its electrons paired, each is taken at its usual charges, or, if it has none, at growing charges of both signs, up to one that is too great for it, and beyond 4 only as far as its ions' full charges lead. Unpaired electrons are tried where one of those states has a level for them. A listed state needn't be the defect's stable one anywhere in the gap, and at a high charge may include carriers that the host traps beside it. The supercell has 80 atoms, and its images lie 11.2 Å apart. There, at one mean-value k-point, away from Γ, VASP relaxed 149 defect structures with PBEsol, and then, with r²SCAN, each defect's best at each charge that it held. A relaxation stops, often at its first step in the second functional, once it is predicted to gain under 4 meV more in the first or 8 meV in the second, and that gain is counted. One that runs out of steps may have up to 50 meV left. The size correction (after Kumagai and Oba) uses a static permittivity of 20 to 21 by axis.", "A limit is the Fermi level at which the first of these native defects costs nothing, and says nothing of whether a dopant dissolves or is shallow.", "The remaining notes are on the crystal's structure and ground state.", "The gap of an oxide of Zn, Cd, In or tetravalent Sn in r²SCAN is often half the real one."], "values": {"host_band_gap_eV": 3.35, "p_type_limit_above_valence_band_eV": 0.57, "n_type_limit_below_conduction_band_eV": 1.4, "growth_for_these_limits": "the best for each doping", "are_only_lower_bounds": true}, "structure": {"cell": {"a": 5.591, "b": 5.7, "c": 9.703, "beta": 125.19}, "sites": [["La", "4e", 0.2607, 0.0494, 0.7495], ["Zn", "2a", 0, 0, 0], ["Pt", "2d", 0.5, 0, 0.5], ["O", "4e", 0.1648, 0.0213, 0.2525], ["O", "4e", 0.2553, 0.7037, 0.0464], ["O", "4e", 0.3462, 0.2106, 0.0475]], "relaxed_in": "r²SCAN", "starting_structure": "a calculated one from the Open Quantum Materials Database"}, "ground_state": {"method": "r²SCAN", "program": "our DFT code", "energy_above_hull_meV_per_atom": 0, "magnetic_order": "none"}, "notes_on_the_results": {"notes": ["Aligned by the mean electrostatic potential, HSE06's valence-band top lies 0.87 eV below r²SCAN's, and its conduction-band bottom 0.42 eV above r²SCAN's, whose gap is 2.06 eV with the supercell's settings. These values leave out spin–orbit coupling, which narrows the ground state's gap by 0.10 eV. In compounds of Pt, HSE06's gap may err either way, and the limits with it, which we haven't checked. The chemical potentials are bounded by the crystal's competing phases, calculated in our DFT code with r²SCAN at 0 K, and by O₂ at 1000 K and 1 bar, with free energies from CODATA and the NIST-JANAF tables. Any lower form of its own formula is ignored.", "p-type limit: 0.57 eV, counted from the valence-band top into the gap. With the Fermi level there, Pt on Zn (2+) costs nothing. This is in the growth that favours p-type doping most, with chemical potentials, counted from the elements at 0 K, of −7.56 eV for La, −2.17 eV for Zn, −0.70 eV for Pt and −1.10 eV for O, in equilibrium with O₂ gas at 1000 K and 1 bar, solid ZnO from the Materials Project and solid La₂O₃ from the Materials Project.", "In that growth, with the Fermi level at the valence-band top, the formation energies, in the order in which the donors would pin it, are −1.14 eV for Pt on Zn (2+), 0.19 eV for the O vacancy (2+), 1.75 eV for Pt on O (4+), 1.03 eV for interstitial Zn (2+), 2.95 eV for La on O (5+, spin 1), 0.66 eV for Pt on Zn (+, spin 1/2), 0.77 eV for the O vacancy (+, spin 1/2), 3.20 eV for interstitial Pt (4+), 3.33 eV for La on O (4+, spin 1/2), 2.51 eV for Pt on O (3+, spin 1/2), 0.91 eV for La on Zn (+), 3.05 eV for interstitial Pt (3+, spin 1/2), 2.29 eV for Zn on O (2+), 3.84 eV for La on O (3+), 4.36 eV for interstitial La (3+), 3.08 eV for Pt on O (2+), 3.70 eV for interstitial Pt (2+), 2.36 eV for Pt on La (+), 6.03 eV for O on Zn (2+), 6.51 eV for interstitial La (2+, spin 1/2), 3.44 eV for interstitial Zn (+, spin 1/2), 6.97 eV for La on O (2+, spin 1/2), 4.62 eV for Pt on O (+, spin 1/2), 4.69 eV for Zn on O (+, spin 1/2), 4.73 eV for interstitial Pt (+, spin 1/2) and 8.62 eV for La on O (+). Where a defect costs more at a greater charge, by these energies it never takes that charge with the Fermi level in the gap. For a lower form of La on O (+) there is only a rough estimate from PBEsol, by which it would pin the Fermi level later. Pt on Zn (2+) has 6 O at 2.05 Å, where Zn had 6 O at 2.07 to 2.09 Å.", "n-type limit: 1.40 eV, counted from the conduction-band bottom into the gap. With the Fermi level there, Zn on Pt (2−) and the Zn vacancy (2−) cost nothing. This is in the growth that favours n-type doping most, with chemical potentials, counted from the elements at 0 K, of −7.78 eV for La, −2.14 eV for Zn, −0.10 eV for Pt and −1.13 eV for O, in equilibrium with solid ZnO from the Materials Project and solid La₂Pt₂O₅ (structure by analogy). The limit depends on how stable solid La₂Pt₂O₅ really is, for which only a predicted structure was used.", "In that growth, with the Fermi level at the conduction-band bottom, the formation energies, in the order in which the acceptors would pin it, are −2.79 eV for Zn on Pt (2−), −2.79 eV for the Zn vacancy (2−), −4.04 eV for the Pt vacancy (4−), −3.00 eV for the La vacancy (3−), −0.43 eV for Zn on La (−), −1.03 eV for O on La (3−), −1.36 eV for O on Pt (4−), −0.47 eV for O on La (4−, spin 1/2), −0.55 eV for O on La (5−), −0.19 eV for O on Zn (3−, spin 1/2), 0.07 eV for O on Zn (2−), 0.13 eV for the La vacancy (2−, spin 1/2), 0.76 eV for O on Pt (6−), 0.53 eV for O on Pt (3−, spin 1/2), 1.05 eV for O on Zn (4−), 0.53 eV for interstitial O (2−), 1.22 eV for O on La (2−, spin 1/2), 1.18 eV for Pt on La (−), 2.86 eV for O on Pt (2−), 1.53 eV for La on Pt (−), 3.77 eV for Pt on O (2−), 1.93 eV for interstitial O (−, spin 1/2), 8.85 eV for La on O (3−), 3.49 eV for O on La (−), 4.39 eV for Pt on O (−, spin 1/2), 8.99 eV for La on O (2−, spin 1/2), 4.97 eV for O on Pt (−, spin 1/2) and 7.69 eV for La on O (−). Where a defect costs more at a greater charge, by these energies it never takes that charge with the Fermi level in the gap. For a lower form of La on O (3−) and Pt on O (4−) there is only a rough estimate from PBEsol, by which each would pin the Fermi level later. Zn on Pt (2−) has 6 O at 2.08 to 2.11 Å, where Pt had 6 O at 2.03 Å.", "O on La (+), O on Zn (4+), O on Zn (+), O on Zn (3+), O on Pt (2+), O on Pt (+), La on O (6+), Zn on O (4+), Zn on O (3+), Pt on O (6+), Pt on O (5+), Pt on La (2+) and O on Zn (−) are left out, since each doesn't hold that charge here, and takes electrons from the valence band or from distant atoms. Zn on O (2−) and Zn on O (−) are left out, since each doesn't hold that charge here, and gives electrons to the conduction band or to distant atoms. O on Pt (5−) is left out, since it gave no energy, so a limit may in truth lie deeper in the gap. Whether a defect holds a charge was tested only in PBEsol or r²SCAN, so a state that is left out might be held with the Fermi level between r²SCAN's band edge and HSE06's. The p-type limit lies beyond r²SCAN's own band edge, so such a state could pin the Fermi level sooner. One of the runs for each of O on La (5−) and O on Pt (2−) gave no usable energy, so a cheaper form may have been missed. A hole or an electron in a wide orbital that is made of a band's own states is taken to move with that band's edge from r²SCAN to HSE06. The formation energies above include that change, which is 0.87 eV for the La vacancy (2−, spin 1/2)."]}, "run_times": {"this_property": ["Our DFT code, r²SCAN single point (20 atoms, 36 k-points): 14 s on 4 vCPUs (AMD EPYC).", "Our DFT code, HSE06 single point (20 atoms, 32 k-points): 90 s on 16 vCPUs (AMD EPYC).", "Our DFT code, r²SCAN single point with band energies (20 atoms, 72 k-points, bands at 4 k-points): 20 s on 4 vCPUs (AMD EPYC).", "Our DFT code, r²SCAN DFPT Γ-point phonons, permittivity and Born charges with their ground state (20 atoms, 75 k-points, further k-points of its own for the field's response): 84 s on 16 vCPUs (AMD EPYC).", "pydefect, finite-size charge corrections, 201 runs: 2 to 9 s each on 4 vCPUs, summing to 8.8 min.", "Its runs, timed or not, include those on the perfect crystal, and any on an element, but not those behind its hull of competing phases."]}}